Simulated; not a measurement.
{"formula": "BaGaAs2", "space_group": "C2/c", "property": "electric field gradients and quadrupole couplings", "method": {"name": "r²SCAN+rVV10", "program": "dft", "known_error": "In our tests on 74 crystals, 83 quadrupole couplings of various elements lay typically 10% from the measured ones, and within 25% four times in five, though small ones can be far off."}, "notes": ["The gradients are for atoms at rest. Vzz is the tensor's principal value of largest size. A coupling is the size of eQVzz/h, for the isotope's tabulated quadrupole moment Q (Stone, IAEA, INDC(NDS)-0833, 2021). A site's number counts its element's sites in the structure's order."], "caution": "Some of these results are doubtful; see the notes after them.", "structure": {"cell": {"a": 10.637, "b": 12.126, "c": 14.581, "beta": 110.06}, "sites": [["Ba", "8f", 0.1065, 0.0353, 0.3894], ["Ba", "8f", 0.176, 0.2847, 0.1248], ["Ga", "8f", 0.0943, 0.3542, 0.6699], ["Ga", "8f", 0.1568, 0.3962, 0.3517], ["As", "4e", 0, 0.2641, 0.25], ["As", "4e", 0, 0.7902, 0.25], ["As", "8f", 0.074, 0.4705, 0.9528], ["As", "8f", 0.1675, 0.2286, 0.5446], ["As", "8f", 0.2293, 0.0295, 0.2164]], "relaxed_in": "r²SCAN+rVV10", "starting_structure": "a calculated one from the Alexandria database"}, "values": {"sites": {"Ba1": {"Vzz_1e21_V_per_m2": 9.06, "asymmetry": 0.55, "isotope": "137Ba", "quadrupole_coupling_size_MHz": 51.7, "highest_NQR_line_MHz": 27.1}, "Ba2": {"Vzz_1e21_V_per_m2": 10.1, "asymmetry": 0.46, "isotope": "137Ba", "quadrupole_coupling_size_MHz": 57.4, "highest_NQR_line_MHz": 29.7}, "Ga1": {"Vzz_1e21_V_per_m2": 8.55, "asymmetry": 0.11, "isotope": "69Ga", "quadrupole_coupling_size_MHz": 35.3, "highest_NQR_line_MHz": 17.7}, "Ga2": {"Vzz_1e21_V_per_m2": -3.79, "asymmetry": 0.85, "isotope": "69Ga", "quadrupole_coupling_size_MHz": 15.7, "highest_NQR_line_MHz": 8.73}, "As1": {"Vzz_1e21_V_per_m2": -17.5, "asymmetry": 0.11, "Vzz_axis": "at 88° to its shortest bond (to Ga)", "isotope": "75As", "quadrupole_coupling_size_MHz": 132, "highest_NQR_line_MHz": 66.1}, "As2": {"Vzz_1e21_V_per_m2": -19.3, "asymmetry": 0.69, "Vzz_axis": "at 86° to its shortest bond (to Ga)", "isotope": "75As", "quadrupole_coupling_size_MHz": 145, "highest_NQR_line_MHz": 78.0}, "As3": {"Vzz_1e21_V_per_m2": 21.6, "asymmetry": 0.58, "Vzz_axis": "towards a neighbouring As", "isotope": "75As", "quadrupole_coupling_size_MHz": 162, "highest_NQR_line_MHz": 85.6}, "As4": {"Vzz_1e21_V_per_m2": 25.1, "asymmetry": 0.44, "Vzz_axis": "towards a neighbouring As", "isotope": "75As", "quadrupole_coupling_size_MHz": 189, "highest_NQR_line_MHz": 97.4}, "As5": {"Vzz_1e21_V_per_m2": 11.6, "asymmetry": 0.9, "Vzz_axis": "at 45° to its shortest bond (to Ga)", "isotope": "75As", "quadrupole_coupling_size_MHz": 87.4, "highest_NQR_line_MHz": 49.3}}}, "ground_state": {"method": "r²SCAN+rVV10", "program": "dft", "energy_above_hull_meV_per_atom": 96, "magnetic_order": "none"}, "notes_on_the_results": {"notes": ["By Löwdin's projections, As2's p orbital along the axis of Vzz holds 1.46 electrons, and the two across it 1.16 each on average; As3's p orbital along the axis of Vzz holds 0.97 electrons, and the two across it 1.30 each on average; As4's p orbital along the axis of Vzz holds 0.95 electrons, and the two across it 1.31 each on average. These counts move charge from anions to cations, so they compare only between sites with like neighbours, and to about 0.03 electron. In our tests such counts followed large changes of a gradient, but not always those of about 10%.", "Where the asymmetry is near 1, Vzz's sign and axis say little.", "The remaining notes are on the crystal's structure and ground state.", "At its size, the gap in r²SCAN+rVV10 is typically 20 to 40% too narrow, by our tests, and can be under half the real one."]}, "run_times": {"this_property": ["r²SCAN+rVV10 single point with electric field gradients (32 atoms, 45 k-points): 32 s on 16 vCPUs (Intel Xeon).", "r²SCAN+rVV10 single point (32 atoms, 45 k-points): 43 s on 16 vCPUs (Intel Xeon).", "Together these used 20 vCPU-minutes."]}}